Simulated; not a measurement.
{"formula": "NpIr2B2C", "space_group": "I4/mmm", "property": "Mössbauer parameters", "of": {"nucleus": "237Np"}, "method": {"name": "r²SCAN", "program": "dft", "known_error": "In our tests its isomer shifts missed 6 measured ones by 6 mm/s on average, of a range of 92."}, "notes": ["The parameters are for atoms at rest. They are calculated with harder PAW data than usual. Velocities are for the γ ray of 59.54 keV. The coupling is eQVzz, for the ground level's tabulated quadrupole moment Q of +3886 mb (Stone, IAEA, INDC(NDS)-0833, 2021).", "The isomer shift is against NpAl₂, from the density at the nucleus by a straight line that is fitted to the measured shifts of 6 sites. So few sites, of which only one is in a metal, make the known error itself unsure. The one of Np(VI) was missed by 16 mm/s when it was left out of the fit. We haven't compared this nucleus's calculated couplings with measured ones.", "Spin–orbit coupling is left out, which can move the gradients at and beside Np and Ir. In our tests it moved some heavy elements' by next to nothing, and Bi's in Bi₂Se₃ by over half.", "The gradients are those of the magnetic state, whose order, uneven filling of the orbitals or slight distortion can give a site a gradient or an asymmetry that the structure's symmetry forbids.", "The remaining notes are on the crystal's structure and ground state.", "A partly filled 5f shell has several states in r²SCAN, and a calculation can end in one that is up to 0.1 eV per atom above the lowest, with another gap and another ranking of the magnetic orders. In our tests, r²SCAN's volumes for metals with moments on uranium, plutonium or americium ran from 6% too small to 15% too large.", "The ground state's moments on neptunium are the spins alone, without the orbital moments that spin–orbit coupling brings. The real moments on neptunium, and their order, may be quite different, and in many such metals they vanish.", "DFT can miss strong correlation in the 5f bands of neptunium, so the real states at the Fermi level may be quite different.", "r²SCAN can give a metal moments that are too large, or that the real one lacks, and can choose the wrong order."], "caution": "The crystal's structure or ground state is in some doubt; see the notes after the results.", "values": {"sites": {"Np": {"isomer_shift_mm_per_s": 13, "quadrupole_coupling_mm_per_s": null}}}, "structure": {"cell": {"a": 3.823, "c": 10.383}, "sites": [["Np", "2a", 0, 0, 0], ["Ir", "4d", 0, 0.5, 0.25], ["B", "4e", 0, 0, 0.3539], ["C", "2b", 0, 0, 0.5]], "relaxed_in": "r²SCAN", "starting_structure": "a calculated one from the Alexandria database"}, "ground_state": {"method": "r²SCAN", "program": "dft", "energy_above_hull_meV_per_atom": 0, "magnetic_order": "ferromagnetic", "kind_of_order_is_decided_in_this_method": false}, "notes_on_the_results": {"notes": ["At Np the calculation gives a quadrupole coupling eQVzz of +4.96 mm/s, from Vzz = +2.54 at 70° to its shortest bond (to C) and η = 0.37, with Vzz in 10²¹ V/m².", "No quadrupole coupling is given as a value, since the f shell may be partly filled, and this calculation can't be relied on for which of its orbitals are filled.", "No hyperfine field is given, since at Np it usually comes mostly from the 5f electrons' orbital moment, which needs spin–orbit coupling.", "The remaining notes are on the crystal's structure and ground state.", "The magnetic order is undecided, since an order that lay near or below parallel spins in rougher runs has no final run on this structure.", "A distortion to a lower symmetry strains the crystal by up to 0.3%, which is averaged out in the structure that is given."]}, "run_times": {"this_property": ["r²SCAN single point with electric field gradients, 2 runs (12 atoms, spin-polarised, 800 eV cutoff): 28 min (750 k-points) and 38 min (1,512 k-points) on 32 vCPUs (Intel Xeon)."]}}